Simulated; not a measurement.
{"property": "core-level binding energies and their shifts (XPS)", "surface": "bare Al(111)", "species": "CoCp(CO)2 (dicarbonyl(cyclopentadienyl)cobalt), adsorbed whole. Its Co is bonded to 3 Al of the surface; 1 of its C is bonded to 1 Al of the surface. Within the adsorbate 3 Co–C bonds opened.", "structure_from": "r²SCAN+rVV10 in our DFT code relaxed it, after a search with a learned potential. It's the lowest structure found in which the adsorbate stays whole, and its reactions, which may lead lower, weren't searched for. In that functional it lies at -1.32 eV from the clean slab and the free adsorbate.", "series": ["Core levels after adsorption of CoCp(CO)2 on the close-packed faces of bare metals, changing the metal"], "slab": "The slab was cut from the bulk crystal, with 4 atomic layers. The lowest 2 are held at the bulk's places. Here its cell has 64 Al, Co, 7 C, 5 H and 2 O in all, on 1.10 nm², which makes 0.91 of the added species per nm².", "definition": "A binding energy is the energy that takes one electron out of that atom's core shell, with the other electrons relaxed and the nuclei held, as in the main line of an X-ray photoelectron spectrum (XPS). It counts from the Fermi level. For a shift from a gas, the clean face's work function is added. A shift is this line less the other, so that a positive one is a higher binding energy. Its initial-state part is the change in the depth of the shell's Kohn–Sham level without a hole, and its final-state part is the rest, which is negative where the hole is better screened. Satellites, multiplets and vibrations are left out.", "method": "Plane-wave PAW DFT in VASP 6.6.1, in r²SCAN, RPBE and PBEsol, all on that one structure, with a cutoff of 450 eV, real-space projectors, Gaussian smearing of 0.15 eV, a Γ-centred 3×3 mesh, and the Coulomb kernel cut off across the vacuum. The PAW files are Al_GW, Co, C, H and O. Each energy is the difference of two self-consistent total energies, with and without the hole (ΔSCF). The hole is spherical and has no spin, and the rest of the core is frozen. The runs have no spin. The electron goes to the Fermi level. Our own classical correction, for a charge and its mirror image with the calculated dipole, takes out the repulsion of the hole's periodic images. Charges are Bader's, from critic2, and count the hole's own. They're only a rough guide to a shift, since a hole makes its atom's basin swell, and the border between two atoms of one element moves easily. So a species' gain of Bader electrons overstates what the hole draws from the slab, most of all where its atom is bonded to the surface. A bond here is a distance within about 0.4 Å of the sum of two covalent radii.", "scale": "The calculation gives only differences, so each functional is made to match one measured line of each element, which no shift depends on: Co 2p3/2 at 778.06 eV from the Fermi level in CoTe₂ (as given by Shelke et al., 2025); C 1s at 290.84 eV in CH4 gas (as given by Wang and Chong, 2025); O 1s at 539.9 eV in H2O gas (as given by Ozaki et al., 2016); Al 2p3/2 at 72.7 eV from the Fermi level in aluminium (as given by Preobrajenski et al., 2021).", "known_errors": "Our lab check was on faces of metals, clean and with atoms or small molecules. r²SCAN missed 19 measured shifts of the substrate's own top atoms by 0.07 eV on average, or 20% of their mean size (RPBE by 0.06 eV and PBEsol by 0.06 eV), and by 0.1 at most, and had the right sign in 15 of the 15 of 0.2 eV or more. It missed 34 binding energies by 0.20 eV on average, or 0.05% (RPBE by 0.26 eV and PBEsol by 0.27 eV), and by 0.7 at most. In a change of those from one species or surface to another it missed by 0.29 eV, or 23% of the changes' mean size. That met our own marks. It had no case like this one, with such a species on this sort of substrate, so these values' errors may be larger. A transition metal's own line in a compound is less sure: r²SCAN missed 6 measured shifts of Ti, Cr, Fe and Co between gases by 0.45 eV on average, or 18% (HSE06 by 0.30 eV). The scale of Co is set in a metallic crystal, and carries over to other materials less well. On such scales r²SCAN's binding energies of gases were off from measurements by -0.1 to +0.1 eV for Sn, -1.2 to -0.3 eV for Ti, -1.1 to -0.3 eV for Cr, +0.3 to +0.4 eV for Fe and +0.2 to +0.9 eV for Co (at most 0.3%), and no other element was tested. A distance between such a line and another element's has that error too, and shifts between like compounds should be surer. On the molecules by which we chose the PAW files, r²SCAN's shifts differed on average from those of all-electron PySCF, whose whole core relaxes, by 0.04 eV for Co (5%; 2 molecules; 0.17 eV in the final-state part alone), 0.05 eV for C (1%; 10 molecules; 0.03 eV in the final-state part alone), 0.03 eV for O (2%; 8 molecules; 0.05 eV in the final-state part alone) and 0.15 eV for Al (6%; 6 molecules; 0.09 eV in the final-state part alone). In tests on Al, Cu or Ru, a line moved by 0.02 eV on average and 0.07 at most with the holes twice as far apart, at the same coverage (6 holes, in PBEsol); by 0.01 eV on average and 0.02 at most with a finer k-mesh (6 holes, in PBEsol); by 0.04 eV on average and 0.14 at most with a cutoff of 600 eV and exact projectors (6 holes, in r²SCAN). At the top of a tall species the holes' distance moved one by 0.11 eV. No thicker slab of a metal was tested. No shift of a surface species from a free molecule was checked against measurements, and such a one also has the error of the face's vacuum level. The lines are for this coverage, and include the field of the species in the other cells. In three PBEsol tests outside metals, a quarter of the coverage moved a line by 0.14 to 0.37 eV, or 14 to 27% of the species' change to the vacuum level. A line also depends on its structure: bonds 0.02 Å shorter moved one molecule's Hf 4f by 0.22 eV.", "doubts_on_the_structure": ["It counts as whole, but has 3 Co–C bonds stretched by over 18%, and so has gone part of the way to a reaction."], "substrate": {"about": "Its own lines are of a hole in a supercell of 64 atoms of the bulk crystal, at the slab's calculated lattice. The scales' crystals have lattices of their own, so even a pure metal's line can differ a little from the one that sets its scale.", "binding_energy_eV": {"Al 2p3/2": {"r²SCAN": 72.65, "RPBE": 72.64, "PBEsol": 72.64}}, "clean_face's_work_function_eV": {"r²SCAN": 4.07, "RPBE": 3.97, "PBEsol": 4.1}, "work_function_with_the_species_in_r²SCAN_eV": 4.25}, "lines": [{"line": "Co 2p3/2", "atom": "Co1", "which_is": "Co in CoCp(CO)2, bonded to 4 C, and to 3 Al of the surface", "atoms_like_it_with_itself": 1, "bond_lengths_ang": {"C": [1.74, 1.74, 2.28, 2.33], "surface Al": [2.42, 2.46, 2.46]}, "height_over_the_clean_face's_outermost_heavy_atom_ang": 2.0, "binding_energy_eV": {"r²SCAN": 779.36, "RPBE": 779.36, "PBEsol": 779.37}, "shifts": [{"from": "free CoCp(CO)2's Co bonded to 7 C", "eV": {"r²SCAN": -3.04, "RPBE": -3.0, "PBEsol": -2.97}, "initial-state_part_in_r²SCAN_eV": -0.09, "final-state_part_in_r²SCAN_eV": -2.95}], "in_r²SCAN": {"bader_charge_without_and_with_the_hole_e": [-0.84, -0.68], "species'_gain_of_bader_electrons_with_the_hole": 0.61, "correction_for_the_hole's_images_already_included_eV": 0.0}}, {"line": "C 1s", "atom": "C2", "which_is": "C in CoCp(CO)2, bonded to H and 2 C, and to Al of the surface", "atoms_like_it_with_itself": 1, "bond_lengths_ang": {"H": [1.09], "C": [1.46, 1.48], "surface Al": [2.09]}, "height_over_the_clean_face's_outermost_heavy_atom_ang": 2.5, "binding_energy_eV": {"r²SCAN": 283.66, "RPBE": 283.69, "PBEsol": 283.82}, "shifts": [{"from": "free CoCp(CO)2's C bonded to H, 2 C and Co", "eV": {"r²SCAN": -3.18, "RPBE": -3.14, "PBEsol": -3.1}, "initial-state_part_in_r²SCAN_eV": -0.95, "final-state_part_in_r²SCAN_eV": -2.23}], "in_r²SCAN": {"bader_charge_without_and_with_the_hole_e": [-0.49, -1.35], "species'_gain_of_bader_electrons_with_the_hole": 0.61, "correction_for_the_hole's_images_already_included_eV": -0.02}}, {"line": "O 1s", "atom": "O3", "which_is": "O in CoCp(CO)2, bonded to C", "atoms_like_it_with_itself": 2, "bond_lengths_ang": {"C": [1.16]}, "height_over_the_clean_face's_outermost_heavy_atom_ang": 3.1, "binding_energy_eV": {"r²SCAN": 532.51, "RPBE": 532.43, "PBEsol": 532.54}, "shifts": [{"from": "free CoCp(CO)2's O bonded to C", "eV": {"r²SCAN": -2.45, "RPBE": -2.47, "PBEsol": -2.44}, "initial-state_part_in_r²SCAN_eV": -0.09, "final-state_part_in_r²SCAN_eV": -2.36}], "in_r²SCAN": {"bader_charge_without_and_with_the_hole_e": [-1.19, -0.75], "species'_gain_of_bader_electrons_with_the_hole": 0.77, "range_of_the_like_atoms'_initial-state_shifts_from_this_one_eV": [0.0, 0.09], "correction_for_the_hole's_images_already_included_eV": -0.02}}, {"line": "C 1s", "atom": "C4", "which_is": "C in CoCp(CO)2, bonded to O and Co", "atoms_like_it_with_itself": 2, "bond_lengths_ang": {"O": [1.16], "Co": [1.74]}, "height_over_the_clean_face's_outermost_heavy_atom_ang": 2.7, "binding_energy_eV": {"r²SCAN": 286.15, "RPBE": 285.97, "PBEsol": 286.19}, "shifts": [{"from": "free CoCp(CO)2's C bonded to O and Co", "eV": {"r²SCAN": -2.6, "RPBE": -2.61, "PBEsol": -2.58}, "initial-state_part_in_r²SCAN_eV": 0.01, "final-state_part_in_r²SCAN_eV": -2.61}], "in_r²SCAN": {"bader_charge_without_and_with_the_hole_e": [0.88, 0.22], "species'_gain_of_bader_electrons_with_the_hole": 0.85, "correction_for_the_hole's_images_already_included_eV": -0.01}}, {"line": "C 1s", "atom": "C5", "which_is": "C in CoCp(CO)2, bonded to H, 2 C and Co", "atoms_like_it_with_itself": 2, "bond_lengths_ang": {"H": [1.08], "C": [1.41, 1.45], "Co": [2.28]}, "height_over_the_clean_face's_outermost_heavy_atom_ang": 3.7, "binding_energy_eV": {"r²SCAN": 284.25, "RPBE": 284.24, "PBEsol": 284.35}, "shifts": [{"from": "free CoCp(CO)2's C bonded to H, 2 C and Co", "eV": {"r²SCAN": -2.58, "RPBE": -2.59, "PBEsol": -2.56}, "initial-state_part_in_r²SCAN_eV": -0.34, "final-state_part_in_r²SCAN_eV": -2.24}], "in_r²SCAN": {"bader_charge_without_and_with_the_hole_e": [-0.19, -1.21], "species'_gain_of_bader_electrons_with_the_hole": 0.72, "correction_for_the_hole's_images_already_included_eV": -0.04}}, {"line": "C 1s", "atom": "C6", "which_is": "C in CoCp(CO)2, bonded to H and 2 C", "atoms_like_it_with_itself": 2, "bond_lengths_ang": {"H": [1.08], "C": [1.36, 1.45]}, "height_over_the_clean_face's_outermost_heavy_atom_ang": 3.7, "binding_energy_eV": {"r²SCAN": 283.82, "RPBE": 283.8, "PBEsol": 283.89}, "shifts": [{"from": "free CoCp(CO)2's C bonded to H, 2 C and Co", "eV": {"r²SCAN": -3.02, "RPBE": -3.04, "PBEsol": -3.02}, "initial-state_part_in_r²SCAN_eV": -0.96, "final-state_part_in_r²SCAN_eV": -2.06}], "in_r²SCAN": {"bader_charge_without_and_with_the_hole_e": [-0.1, -1.24], "species'_gain_of_bader_electrons_with_the_hole": 0.66, "range_of_the_like_atoms'_initial-state_shifts_from_this_one_eV": [0.0, 0.22], "correction_for_the_hole's_images_already_included_eV": -0.05}}, {"line": "Al 2p3/2", "atom": "Al7", "which_is": "surface Al bonded to 9 Al, and to Co of the species", "atoms_like_it_with_itself": 3, "bond_lengths_ang": {"Al": "2.79 to 2.95", "species Co": [2.46]}, "height_over_the_clean_face's_outermost_heavy_atom_ang": 0.2, "binding_energy_eV": {"r²SCAN": 72.6, "RPBE": 72.65, "PBEsol": 72.67}, "shifts": [{"from": "the substrate's own line", "eV": {"r²SCAN": -0.05, "RPBE": 0.01, "PBEsol": 0.03}, "initial-state_part_in_r²SCAN_eV": -0.05, "final-state_part_in_r²SCAN_eV": 0.0}], "in_r²SCAN": {"bader_charge_without_and_with_the_hole_e": [0.56, -1.01], "range_of_the_like_atoms'_initial-state_shifts_from_this_one_eV": [-0.03, 0.11], "correction_for_the_hole's_images_already_included_eV": 0.0}}, {"line": "Al 2p3/2", "atom": "Al8", "which_is": "surface Al bonded to 7 Al, and to C of the species", "atoms_like_it_with_itself": 1, "bond_lengths_ang": {"Al": "2.83 to 2.99", "species C": [2.09]}, "height_over_the_clean_face's_outermost_heavy_atom_ang": 0.4, "binding_energy_eV": {"r²SCAN": 72.67, "RPBE": 72.71, "PBEsol": 72.72}, "shifts": [{"from": "the substrate's own line", "eV": {"r²SCAN": 0.02, "RPBE": 0.07, "PBEsol": 0.07}, "initial-state_part_in_r²SCAN_eV": -0.02, "final-state_part_in_r²SCAN_eV": 0.04}], "in_r²SCAN": {"bader_charge_without_and_with_the_hole_e": [0.78, -0.49], "correction_for_the_hole's_images_already_included_eV": 0.0}}], "agreement_of_the_functionals": {"shifts_whose_sign_they_agree_on": 6, "shifts_whose_sign_they_disagree_on": 0, "other_shifts_within_0.1_eV_of_zero_in_one_or_more": 2, "their_mean_span": "0.05 eV, or 2% of the shifts' mean size"}, "clean_face's_top_atoms'_binding_energies_in_r²SCAN_eV": ["Al bonded to 9 Al, 0.0 Å deep: 72.58", "Al bonded to 12 Al, 2.3 Å deep: 72.63"], "structure": {"about": "In Å, with z along the outward normal. The atoms with lines are numbered, and the rest of the species and the slab's nearest atoms follow.", "cell_ang": [[11.281, 0.0, 0.0], [-5.641, 9.77, 0.0], [0.0, 0.0, 22.0]], "atoms": ["Co1 0.00 0.00 0.00", "C2 -0.07 3.29 0.46", "O3 2.37 -1.21 1.13", "C4 -1.35 -0.87 0.69", "C5 0.37 1.40 1.76", "C6 1.55 2.23 1.74", "Al7 -1.46 0.82 -1.81", "Al8 0.01 3.29 -1.63", "C -0.62 2.02 0.98", "C 1.28 3.35 1.02", "H -0.71 4.16 0.62", "H -1.68 1.86 1.09", "H 0.18 0.65 2.52", "H 2.48 1.98 2.22", "H 1.97 4.18 0.87", "O -2.20 -1.46 1.19", "C 1.45 -0.71 0.64", "Al -0.01 -1.63 -1.78", "Al 1.46 0.83 -1.79", "Al -4.24 0.82 -1.98", "Al -2.83 3.27 -2.01", "Al 1.40 5.72 -2.05", "Al 2.83 3.26 -1.98", "Al -1.41 5.72 -2.05", "Al -2.88 -1.65 -2.08", "Al -0.01 1.67 -4.15", "Al -1.39 -0.78 -4.22", "Al -2.82 1.64 -4.29", "Al 1.38 4.06 -4.29", "Al -1.40 4.07 -4.29", "Al -2.77 8.12 -2.07"]}, "run_times": ["the ground state of a slab in VASP, in PBEsol and then RPBE and then r²SCAN (79 atoms): 848 s on 16 vCPUs (AMD EPYC).", "a core hole of a slab in VASP, in PBEsol and then RPBE and then r²SCAN, 8 runs (79 atoms): 486 to 651 s each on 16 vCPUs (AMD EPYC, Intel Xeon)."]}